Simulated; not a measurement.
{"formula": "SbTeI", "space_group": "C2/m", "property": "the gap and the moments in a hybrid functional", "method": {"name": "a hybrid functional, starting from the crystal as relaxed in r²SCAN+rVV10", "program": "dft", "settings": {"hybrid": "r2SCAN0"}, "run_in": "r²SCAN0", "as_run": ["The DFT code calculated the crystal as relaxed in r²SCAN+rVV10, with no atom moved, in r²SCAN0, which has 25% exact exchange at every range, with the rest of exchange and correlation from r²SCAN."], "in_general": "Bands and any moments are made self-consistent in the hybrid from the ground state's magnetic order, with atoms held and without spin–orbit coupling. The less a crystal screens, the more exact exchange it needs. In our tests against 125 nonmagnetic solids' measured gaps, HSE06 was mostly nearer where PBE0 gave under 5 eV, which averaged 0.5 too wide. PBE0 was nearer above. Beyond 6.5 eV both fell short. The DFT code gives the levels and the moments, and our own scripts find the band edges among them.", "caveats": ["Spin–orbit coupling, which is left out, may narrow this gap. In our tests on 207 iodides, pooled over methods from PBE and r²SCAN to hybrids and G₀W₀, it took 0.2 eV off the gap in the median, and up to 0.5.", "It is sometimes given in P-1, a subgroup of this structure's C2/m."]}, "notes": ["The DFT code calculated the crystal as relaxed in r²SCAN+rVV10, with no atom moved, in r²SCAN0, which has 25% exact exchange at every range, with the rest of exchange and correlation from r²SCAN."], "structure": {"cell": {"a": 13.865, "b": 4.25, "c": 9.355, "beta": 129.02}, "sites": [["Sb", "4i", 0.1322, 0, 0.2553], ["Te", "4i", 0.1761, 0, 0.5955], ["I", "4i", 0.4193, 0, 0.1359]], "relaxed_in": "r²SCAN+rVV10", "starting_structure": "a measured one from the Crystallography Open Database"}, "values": {"band_gap_by_r²SCAN0_in_eV": 1.91}, "notes_on_the_results": {"notes": ["Band gap (r²SCAN0): 1.91 eV, indirect, from a point near k = (0, 0.15, 0) to a point near k = (0.27, 0, 0.38). The least direct gap is 2.32 eV, at a point near k = (0.34, 0, 0.35). Spin–orbit coupling, which is left out, may narrow this gap. In our tests on 207 iodides, pooled over methods from PBE and r²SCAN to hybrids and G₀W₀, it took 0.2 eV off the gap in the median, and up to 0.5. r²SCAN+rVV10's own gap is 0.92 eV, and its least direct gap is 1.30 eV. Here k is in the reciprocal axes of the conventional cell."]}, "run_times": {"this_calculation": ["r²SCAN0 single point (6 atoms, 81 k-points): 43 s on 16 vCPUs (AMD EPYC).", "r²SCAN0 single point with band energies (6 atoms, 81 k-points, bands at 7 k-points): 4.0 min on 16 vCPUs (Intel Xeon).", "Together these used 75 vCPU-minutes."]}}